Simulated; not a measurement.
{"formula": "Ca3Mg5", "space_group": "Cmmm", "property": "plasma frequency and Fermi velocity", "method": {"name": "r²SCAN", "program": "The DFT code and BoltzTraP2 26.3.1", "known_error": "In our tests on 28 metals, its plasma frequencies missed the measured ones by 13% in the median and were mostly too high, most of all in the magnets Fe and FeSn, at 1.7 and 2.6 times the measured."}, "notes": ["BoltzTraP2 interpolated the bands from 2592 irreducible k-points. The sums over the Fermi surface are at 300 K, without spin–orbit coupling. The plasma frequency is Drude's, unscreened. All electrons are taken to have one mean free path λ, which isn't calculated. Correlations that make electrons heavier are left out."], "caution": "The crystal's structure or ground state is in some doubt; see the notes after the results.", "values": {"plasma_frequency_eV": 4.8, "rms_fermi_velocity_1e5_m_per_s": 6.32, "resistivity_times_mean_free_path_1e-16_ohm_m2": 14.4, "lowest_plasma_frequency_eV": 4.5, "highest_plasma_frequency_eV": 5.11, "resistivity_times_mean_free_path_along_best_axis_1e-16_ohm_m2": 12.9, "resistivity_times_mean_free_path_along_worst_axis_1e-16_ohm_m2": 15.8}, "structure": {"cell": {"a": 7.98, "b": 10.914, "c": 5.343}, "sites": [["Ca", "2a", 0, 0, 0], ["Ca", "4j", 0, 0.2524, 0.5], ["Mg", "2b", 0.5, 0, 0], ["Mg", "4e", 0.25, 0.25, 0], ["Mg", "4h", 0.2643, 0, 0.5]], "relaxed_in": "r²SCAN", "starting_structure": "a calculated one from the Alexandria database"}, "ground_state": {"method": "r²SCAN", "program": "dft", "energy_above_hull_meV_per_atom": 93, "magnetic_order": "none"}, "notes_on_the_results": {"notes": ["The plasma frequency is 5.11 eV along a, 4.79 along b and 4.50 along c, with a root mean square of 4.80. On their own k-mesh, these sums have 0.64 states per eV and atom at the Fermi level.", "The resistivity times λ is 12.9 × 10⁻¹⁶ Ω m² along a, 14.8 along b and 15.8 along c, with a harmonic mean of 14.4.", "The remaining notes are on the crystal's structure and ground state.", "The crystal's relaxation moved far from the starting structure."]}, "run_times": {"this_property": ["r²SCAN single point with band energies (8 atoms, 192 k-points, bands at 58 k-points): 18 s on 4 vCPUs (AMD EPYC).", "r²SCAN single point with band energies, 8 runs (8 atoms, 192 k-points): from 9 s (bands at 150 k-points) to 49 s (bands at 2,592 k-points) on 16 vCPUs (AMD EPYC), summing to 2.2 min.", "BoltzTraP2, band interpolation and Boltzmann transport, 5 runs (8 atoms, 8 bands): from 5 s (58 irreducible k-points) to 52 s (2,592 irreducible k-points) on 4 vCPUs (AMD EPYC), summing to 86 s.", "Together these used 43 vCPU-minutes."]}}